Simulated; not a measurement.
{"formula": "NiRhCu6", "space_group": "P4/mmm", "property": "optical response and colour of a metal", "method": {"name": "r²SCAN", "program": "dft", "known_error": "In our tests on 21 metals, its reflectance near 633 nm missed the measured one by 4 percentage points in the median, but by 19 to 28 in copper, TiN and AuAl₂, and in an earlier test by 38 in VN."}, "notes": ["The spectrum is that of independent particles, without local fields or spin–orbit coupling. The free electrons' damping isn't calculated, but taken as 0.1 eV. The transitions between bands are smeared by 0.1 eV, and their lifetimes, which would smooth peaks and dips, are left out.", "A reflectance is a flat surface's at normal incidence, and the colour is that of its mirror reflection in daylight. They and ε are means over polarisations. The film is free-standing and has that mean ε, and the sunlight is AM1.5G. The sphere is far smaller than the wavelength, and a value for a range is a mean over photon energy.", "r²SCAN puts the filled d bands of Cu too high, so any transitions from them begin too low, in a true metal by some tenths of an eV.", "The lowest plasmon is taken as the first energy at which ε₁ rises through zero with an ε₂ under 2, or under 5 if that zero is sharp."], "values": {"unscreened_plasma_energy_of_free_electrons_eV": 5.14, "polarisation_of_plasmon_and_onset": "none, as they are those of the mean ε", "lowest_plasmon_eV": null, "interband_onset_eV": null, "reflectance_percent": {"450 nm": 60, "550 nm": 58, "633 nm": 60, "650 nm": 61}, "permittivity_at_633_nm": {"ε1": -6.6, "ε2": 18}, "interband_ε2": {"0.5 eV": 78, "0.75 eV": 48, "1 eV": 37, "1.25 eV": 25, "1.5 eV": 21, "2 eV": 18, "3 eV": 11, "5 eV": 6.8}, "plasmonic_quality_−ε1/ε2_at_633_nm": 0.36, "colour_CIELAB": {"L*": 81, "a*": 1, "b*": -2, "C*": 2}, "sunlight_absorbed_by_an_opaque_piece_percent": 33, "daylight_through_a_10_nm_film_percent": 24, "width_of_hyperbolic_range_eV": 0.0, "absorption_of_a_small_sphere_in_water_um2_per_um3": {"400 to 700 nm": 17, "700 to 1350 nm": 4.8}, "mean_interband_ε2_from_800_to_2500_nm": 38}, "structure": {"cell": {"a": 3.603, "c": 7.173}, "sites": [["Ni", "1a", 0, 0, 0], ["Rh", "1b", 0, 0, 0.5], ["Cu", "1c", 0.5, 0.5, 0], ["Cu", "1d", 0.5, 0.5, 0.5], ["Cu", "4i", 0, 0.5, 0.241]], "relaxed_in": "r²SCAN", "starting_structure": "a calculated one from the Alexandria database"}, "ground_state": {"method": "r²SCAN", "program": "dft", "energy_above_hull_meV_per_atom": 43, "magnetic_order": "none"}, "notes_on_the_results": {"notes": ["The free electrons' plasma energy is 5.14 eV (5.1 across c and 5.2 along c). The mean ε₁ first rises through zero at 5.88 eV, but with an ε₂ of 4.6 that is too damped to count as a plasmon. With such a loss a zero counts only if its width is under a fifth of its energy, and this one's width is 3.25 eV. The mean ε has no plasmon up to 24 eV.", "Up to 8 eV, the mean ε₂ of the transitions between bands has local peaks of 7.3 at 5.1 eV and 5.6 at 6.1 eV. It is already over 1 at 0.3 eV, the lowest energy that is looked at, so no onset is given.", "Between 0.5 and 5 eV, a small sphere of it in water absorbs with its most prominent peak at 4.42 eV, where its cross-section for each volume is 80 μm² per μm³ and ε is −1.8 + 5.3i. The sphere's plasmon needs ε₁ near −3.5 and a small ε₂.", "From 4.87 eV to 5.01 eV, ε₁ is negative for one polarisation and positive for another. But to count as hyperbolic it has to be larger in size than ε₂ in both, and no such range is 0.05 eV wide. Within that stretch it comes nearest at 4.96 eV, where ε is 0.22 + 6.4i across c and −0.48 + 6.7i along c."]}, "run_times": {"this_property": ["r²SCAN single point with independent-particle optics (8 atoms, 648 k-points, 324-point k-mesh for the optics, 117 bands, k·p interpolation between the k-points): 45 s on 4 vCPUs (AMD EPYC)."]}}